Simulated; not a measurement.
{"formula": "Y6Sb3TeSe2", "space_group": "C2/m", "property": "electric field gradients and quadrupole couplings", "method": {"name": "r²SCAN+rVV10", "program": "dft", "known_error": "In our tests on 74 crystals, 83 quadrupole couplings of various elements lay typically 10% from the measured ones, and within 25% four times in five, though small ones can be far off."}, "notes": ["The gradients are for atoms at rest. Vzz is the tensor's principal value of largest size. A coupling is the size of eQVzz/h, for the isotope's tabulated quadrupole moment Q (Stone, IAEA, INDC(NDS)-0833, 2021). A site's number counts its element's sites in the structure's order.", "Spin–orbit coupling is left out, which can move the gradients at and beside Sb and Te. In our tests it moved some heavy elements' by next to nothing, and Bi's in Bi₂Se₃ by over half."], "caution": "Some of these results are doubtful; see the notes after them.", "values": {"sites": {"Y1": {"Vzz_1e21_V_per_m2": 0.55, "asymmetry": 0.96}, "Y2": {"Vzz_1e21_V_per_m2": -1.18, "asymmetry": 0.3}, "Y3": {"Vzz_1e21_V_per_m2": 1.5, "asymmetry": 0.29}, "Sb1": {"Vzz_1e21_V_per_m2": 4.22, "asymmetry": 0.33, "Vzz_axis": "along a", "isotope": "121Sb", "quadrupole_coupling_size_MHz": 55.4, "highest_NQR_line_MHz": 16.3}, "Sb2": {"Vzz_1e21_V_per_m2": 2.25, "asymmetry": 0.9, "Vzz_axis": "at 72° to its shortest bond (to Y)", "isotope": "121Sb", "quadrupole_coupling_size_MHz": 29.5, "highest_NQR_line_MHz": 7.94}, "Te": {"Vzz_1e21_V_per_m2": -4.45, "asymmetry": 0.95}, "Se": {"Vzz_1e21_V_per_m2": -2.61, "asymmetry": 0.52}}}, "structure": {"cell": {"a": 18.561, "b": 4.274, "c": 8.525, "beta": 102.79}, "sites": [["Y", "4i", 0.1695, 0, 0.0787], ["Y", "4i", 0.1714, 0, 0.5926], ["Y", "4i", 0.4951, 0, 0.2407], ["Sb", "2a", 0, 0, 0], ["Sb", "4i", 0.3366, 0, 0.6678], ["Te", "2c", 0, 0, 0.5], ["Se", "4i", 0.3318, 0, 0.1653]], "relaxed_in": "r²SCAN+rVV10", "starting_structure": "a calculated one from the Alexandria database"}, "ground_state": {"method": "r²SCAN+rVV10", "program": "dft", "energy_above_hull_meV_per_atom": 21, "magnetic_order": "none"}, "notes_on_the_results": {"notes": ["At Sb2, a coarser mesh of k-points changes the gradient by 6%.", "By Löwdin's projections, Sb1's p orbital along the axis of Vzz holds 1.33 electrons, and the two across it 1.33 each on average; Sb2's p orbital along the axis of Vzz holds 1.34 electrons, and the two across it 1.33 each on average. These counts move charge from anions to cations, so they compare only between sites with like neighbours, and to about 0.03 electron. In our tests an imbalance of under 0.2 electron followed the gradient poorly.", "At Y1, Y2, Y3, Te and Se, a coarser mesh of k-points may change the gradient by up to a quarter, or by 0.04 × 10²¹ V/m² where it is small.", "Where the asymmetry is near 1, Vzz's sign and axis say little."]}, "run_times": {"this_property": ["r²SCAN+rVV10 single point with electric field gradients, 2 runs (12 atoms): 21 s (288 k-points) and 31 s (648 k-points) on 16 vCPUs (AMD EPYC).", "r²SCAN+rVV10 single point (12 atoms, 288 k-points): 30 s on 16 vCPUs (AMD EPYC).", "Together these used 22 vCPU-minutes."]}}